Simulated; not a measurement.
{"formula": "Y2MnIr3", "space_group": "P6_3/mmc", "property": "relaxed structure and formation energy", "method": {"name": "r²SCAN", "program": "dft", "known_error": "On magnetic metals in our tests, it missed measured formation enthalpies by 0.08 eV per atom and volumes by 2% on average. Its competing phases and elements may have used any of our builds. Put on one zero, their energies agreed within 0.13 meV per atom in nine of ten, but about one magnetic run in fifty ended in another state."}, "notes": ["A learned potential took the relaxation's first steps, and DFT finished it. No distortion of lower symmetry was looked for, except any that an order of spins or orbitals brings, so the crystal may be unstable against one.", "The values with spin–orbit coupling rest on a further run, with no atom moved and the spins started along c. All the others leave it out.", "The hull is built from a list of measured and predicted phases of these elements, in the same method. Most of those were relaxed by a learned potential and then loosely by DFT, which in a few left the potential's cell as it was.", "In our tests the cohesive energies of 22 transition metals missed by 0.4 eV per atom on average, and a compound carries its elements' errors in proportion.", "The states at the Fermi level are averaged over about 0.1 eV.", "The formation energy is relative to hcp Y (ferromagnetic in r²SCAN, unlike the real metal; the moments lower that metal by about 40 meV per Y atom), antiferromagnetic δ-Mn (lower in r²SCAN than its usual form) and fcc Ir.", "A non-collinear magnetic order, of which none was calculated, may be lower.", "r²SCAN can give a metal moments that are too large, or that the real one lacks, and can choose the wrong order."], "caution": "Some of these results are doubtful; see the notes after them.", "structure": {"cell": {"a": 5.474, "c": 8.228}, "sites": [["Y", "4f", "1/3", "2/3", 0.0638], ["Mn", "2a", 0, 0, 0], ["Ir", "6h", 0.8312, 0.6624, 0.25]], "relaxed_in": "r²SCAN", "before_relaxation": {"source": "a calculated one from the Alexandria database", "space_group": "P6_3/mmc", "cell": {"a": 5.463, "c": 8.304}, "sites": [["Y", "4f", "1/3", "2/3", 0.0643], ["Mn", "2a", 0, 0, 0], ["Ir", "6h", 0.8313, 0.6626, 0.25]]}}, "values": {"formation_energy_eV_per_atom": -0.808, "energy_above_hull_meV_per_atom": 18, "cohesive_energy_eV_per_atom": 6.28, "band_gap_eV": 0.0, "states_at_fermi_level_per_eV_per_atom": 0.65, "unenhanced_sommerfeld_coefficient_mJ_per_K2_per_mol_of_atoms": 1.52, "density_g_per_cm3": 12.59, "volume_Å3_per_atom": 17.79, "magnetic_order": "antiferromagnetic", "kind_of_order_is_decided_in_this_method": true, "net_moment_μB_per_formula_unit": 0.0, "formation_energy_with_spin_orbit_eV_per_atom": -0.811, "band_gap_with_spin_orbit_eV": 0.0, "states_at_fermi_level_with_spin_orbit_per_eV_per_atom": 0.66, "dimensions_of_bonding": 3, "is_polar": false, "nearest_neighbours_Å": {"Mn–Ir": 2.61, "Y–Ir": 3.02}, "neighbours": {"Y": "9 Ir (3 at 3.02 and 6 at 3.14 Å), 4 Y (1 at 3.06 and 3 at 3.33 Å) and 3 Mn at 3.20 Å", "Mn": "6 Ir at 2.61 Å and 6 Y at 3.20 Å [icosahedron]", "Ir": "2 Mn at 2.61 Å, 4 Ir (2 at 2.70 and 2 at 2.77 Å) and 6 Y (2 at 3.02 and 4 at 3.14 Å) [icosahedron]"}, "lowest_mixture_of_other_formulas": [{"formula": "Y2MnIr2", "space_group": "Immm", "share_of_atoms": 0.5, "formation_energy_eV_per_atom": -0.789, "structure_is_from": "Alexandria"}, {"formula": "YIr2", "space_group": "Fd-3m", "share_of_atoms": 0.4, "formation_energy_eV_per_atom": -0.872, "structure_is_from": "the Materials Project"}, {"formula": "Mn2Ir", "space_group": "Cmcm", "share_of_atoms": 0.1, "formation_energy_eV_per_atom": -0.408, "structure_is_from": "Alexandria"}], "energy_above_that_mixture_meV_per_atom": -24}, "notes_on_the_results": {"notes": ["The crystal lies 18 meV per atom above another structure of this formula, one built by analogy with a form of Y₂NiIr₃, in space group R-3m. That structure has a formation energy of −0.827 eV per atom and 17.8 Å³ per atom, and is listed with 6 atoms in its primitive cell. On its own mesh of k-points, that structure's gap is zero in r²SCAN.", "The relaxed crystal is itself among the listed phases, one from Alexandria.", "In its magnetic order, a distortion shifts atoms by up to 0.03 Å, which is averaged out in the structure that is given."]}, "run_times": {"relaxation_and_ground_state": ["The learned potential PET-OMat, first guess at the structure, which DFT may not use (12 atoms): 10 s on 4 vCPUs (Intel Xeon).", "r²SCAN single point, 4 runs (12 atoms, spin-polarised): from 10 s (245 k-points, light settings) to 21 s (294 k-points, light settings) on 4 vCPUs, summing to 69 s.", "r²SCAN single point, 2 runs (spin-polarised): 8 s (12 atoms, 486 k-points) and 38 s (24 atoms, 147 k-points, light settings) on 16 vCPUs.", "r²SCAN relaxation (12 atoms, 245 k-points, spin-polarised, 5 steps): 30 s on 4 vCPUs (Intel Xeon 6975P-C).", "r²SCAN single point, 7 runs (spin-polarised): from 10 s (12 atoms, 8×8×8 k-mesh, light settings) to 1.8 min (24 atoms, 300 k-points) on 16 vCPUs (AMD EPYC), summing to 5.7 min.", "r²SCAN single point (12 atoms, 320 k-points, spin-polarised, light settings): 20 s on 4 vCPUs (AMD EPYC).", "r²SCAN relaxation, 2 runs (24 atoms, spin-polarised): 30 s (90 k-points, 4 steps) and 65 s (96 k-points, 5 steps) on 16 vCPUs (AMD EPYC).", "r²SCAN single point with band energies (24 atoms, 300 k-points, bands at 108 k-points, spin-polarised): 2.2 min on 16 vCPUs (AMD EPYC).", "r²SCAN single point with density of states (24 atoms, 48 k-points, 384-point k-mesh for the density of states, spin-polarised): 2.3 min on 16 vCPUs (Intel Xeon).", "r²SCAN+SOC single point with density of states (24 atoms, 48 k-points, 384-point k-mesh for the density of states): 80 s on 16 vCPUs (AMD EPYC).", "Together these used 3.8 vCPU-hours."]}}